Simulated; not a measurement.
{"formula": "PbSe3", "space_group": "P2_1/m", "property": "effective masses", "method": {"name": "r²SCAN+rVV10 without spin–orbit coupling or phonons, as the bare bands' conductivity masses, averaged over each edge's carriers at 300 K", "program": "The DFT code and BoltzTraP2 26.3.1", "known_error": "In our tests against HSE06 with spin–orbit coupling, r²SCAN's mean masses were 8% off for the electrons of 12 semiconductors and 13% off for the holes of nine, which were mostly too light."}, "notes": ["The layers lie in the ab plane.", "A carrier's mass is the harmonic mean over directions.", "The distance to the next band is the least at one k-point, among the states within 0.1 eV of the edge.", "Spin–orbit coupling on its heavy atoms can change the masses markedly.", "Coordinates of k are in the reciprocal axes of the conventional cell.", "The remaining notes are on the crystal's structure and ground state.", "Without spin–orbit coupling, the gap in r²SCAN+rVV10 of a compound of Pb, Bi or Po can be far wider than the real one, as it is in PbTe and Bi₂Te₃."], "caution": "The crystal's structure or ground state is in some doubt; see the notes after the results.", "structure": {"cell": {"a": 6.066, "b": 4.195, "c": 9.632, "beta": 105.53}, "sites": [["Pb", "2e", 0.2191, 0.25, 0.4126], ["Se", "2e", 0.6929, 0.25, 0.3772], ["Se", "2e", 0.7371, 0.25, -0.0548], ["Se", "2e", 1.0277, 0.25, 0.8506]], "relaxed_in": "r²SCAN+rVV10", "starting_structure": "a calculated one from the Alexandria database"}, "values": {"electron_mass_mₑ": 0.28, "electron_masses_by_direction_mₑ": {"along b": 0.2, "at 8° from the normal to the ab plane": 0.21, "at 8° from a": 0.99}, "electron_mass_within_layers_mₑ": 0.34, "electron_density_of_states_mass_mₑ": 0.52, "effective_density_of_conduction_states_at_300_K_per_cm3": 9.5e+18, "conduction_bottom_at": "near k = (0.32, 0, −0.37)", "distance_to_the_next_conduction_band_eV": 0.44, "hole_mass_mₑ": 0.26, "hole_masses_by_direction_mₑ": {"at 6° from the normal to the bc plane": 0.12, "at 6° from c": 0.61, "along b": 0.62}, "hole_mass_within_layers_mₑ": 0.21, "hole_density_of_states_mass_mₑ": 1.2, "effective_density_of_valence_states_at_300_K_per_cm3": 3.3e+19, "valence_top_at": "near k = (0.43, 0.24, −0.05)", "distance_to_the_next_valence_band_eV": 0.41}, "ground_state": {"method": "r²SCAN+rVV10", "program": "dft", "energy_above_hull_meV_per_atom": 93, "magnetic_order": "none"}, "notes_on_the_results": {"notes": ["The remaining notes are on the crystal's structure and ground state.", "The crystal's relaxation moved far from the starting structure."]}, "run_times": {"this_property": ["r²SCAN+rVV10 single point with band energies, 5 runs (8 atoms, 100 k-points): from 9 s (bands at 72 k-points) to 11 s (bands at 320 k-points) on 16 vCPUs (AMD EPYC), summing to 49 s.", "r²SCAN+rVV10 single point with band energies (8 atoms, 100 k-points, bands at 2 k-points): 9 s on 4 vCPUs (AMD EPYC).", "BoltzTraP2, band interpolation and Boltzmann transport (8 atoms, 4 bands, 552 irreducible k-points): 6 s on 4 vCPUs (AMD EPYC).", "Together these used 14 vCPU-minutes."]}}